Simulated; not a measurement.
{"formula": "Mg2In8Ga", "space_group": "P4/mmm", "property": "plasma frequency and Fermi velocity", "method": {"name": "r²SCAN", "program": "The DFT code and BoltzTraP2 26.3.1", "known_error": "In our tests on 28 metals, its plasma frequencies missed the measured ones by 13% in the median and were mostly too high, most of all in the magnets Fe and FeSn, at 1.7 and 2.6 times the measured."}, "notes": ["BoltzTraP2 interpolated the bands from 3270 irreducible k-points. The sums over the Fermi surface are at 300 K, without spin–orbit coupling. The plasma frequency is Drude's, unscreened. All electrons are taken to have one mean free path λ, which isn't calculated. Correlations that make electrons heavier are left out."], "values": {"plasma_frequency_eV": 7.24, "rms_fermi_velocity_1e5_m_per_s": 11.2, "resistivity_times_mean_free_path_1e-16_ohm_m2": 11.0, "lowest_plasma_frequency_eV": 6.64, "highest_plasma_frequency_eV": 7.52, "resistivity_times_mean_free_path_along_best_axis_1e-16_ohm_m2": 10.3, "resistivity_times_mean_free_path_along_worst_axis_1e-16_ohm_m2": 12.7}, "structure": {"cell": {"a": 4.561, "c": 13.016}, "sites": [["Mg", "2g", 0, 0, 0.3266], ["In", "2e", 0, 0.5, 0.5], ["In", "2h", 0.5, 0.5, 0.3184], ["In", "4i", 0, 0.5, 0.1432], ["Ga", "1a", 0, 0, 0]], "relaxed_in": "r²SCAN", "starting_structure": "a calculated one from the Alexandria database"}, "ground_state": {"method": "r²SCAN", "program": "dft", "energy_above_hull_meV_per_atom": 48, "magnetic_order": "none"}, "notes_on_the_results": {"notes": ["The plasma frequency is 7.52 eV in the ab plane and 6.64 along c, with a root mean square of 7.24. On their own k-mesh, these sums have 0.39 states per eV and atom at the Fermi level.", "The resistivity times λ is 10.3 × 10⁻¹⁶ Ω m² in the ab plane and 12.7 along c, with a harmonic mean of 11.0."]}, "run_times": {"this_property": ["r²SCAN single point with band energies (11 atoms, 243 k-points, bands at 40 k-points): 17 s on 4 vCPUs (AMD EPYC).", "r²SCAN single point with band energies, 11 runs (11 atoms, 243 k-points): from 9 s (bands at 90 k-points) to 51 s (bands at 1,635 k-points) on 16 vCPUs (AMD EPYC), summing to 4.6 min.", "BoltzTraP2, band interpolation and Boltzmann transport, 5 runs (11 atoms): from 18 s (9 bands, 40 irreducible k-points) to 34 s (10 bands, 1,245 irreducible k-points) on 4 vCPUs (AMD EPYC), summing to 2.0 min.", "BoltzTraP2, band interpolation and Boltzmann transport (11 atoms, 10 bands, 3,270 irreducible k-points): 69 s on 32 vCPUs (Intel Xeon).", "Together these used 2.0 vCPU-hours."]}}